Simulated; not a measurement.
{"formula": "MnTiF6·6H2O", "space_group": "R-3", "property": "band gap", "method": {"name": "HSE06, without phonons or spin–orbit coupling", "program": "dft", "known_error": "In our tests on 44 magnetic insulators of 3d metals, HSE06 missed the measured gap, mostly an edge of absorption, by 0.7 eV on average, and was usually too wide."}, "notes": ["Excitations within a partly filled d shell can absorb light far below this gap.", "Coordinates of k are in the reciprocal axes of the conventional cell.", "The remaining notes are on the crystal's structure and ground state.", "r²SCAN+U+rVV10 can choose the wrong magnetic order, or give one to a crystal that really has none."], "caution": "The crystal's structure or ground state is in some doubt; see the notes after the results.", "structure": {"cell": {"a": 9.576, "c": 9.806}, "sites": [["Mn", "3a", 0, 0, 0], ["Ti", "3b", 0, 0, 0.5], ["O", "18f", -0.0007, 0.1855, 0.1259], ["H", "18f", -0.0356, 0.1658, 0.2205], ["H", "18f", 0.0376, 0.4587, 0.7835], ["F", "18f", 0.0942, 0.9091, 0.6097]], "relaxed_in": "r²SCAN+U+rVV10 (U = 1.7 eV on Mn and 1.4 eV on Ti)", "starting_structure": "a measured one from the Crystallography Open Database"}, "values": {"band_gap_eV": 3.18, "gap_type": "direct", "valence_top_at": "zone-boundary point k = (0, 1, 0.5)", "conduction_bottom_at": "zone-boundary point k = (0, 1, 0.5)", "least_direct_gap_eV": 3.18, "sizes_of_the_largest_moments_within_atomic_spheres_μB": {"Mn": 4.31}}, "ground_state": {"method": "r²SCAN+U+rVV10", "program": "dft", "energy_above_hull_meV_per_atom": 0, "band_gap_eV": 2.01, "magnetic_order": "ferromagnetic", "kind_of_order_is_decided_in_this_method": false}, "notes_on_the_results": {"notes": ["Both edges belong to the majority spin.", "The remaining notes are on the crystal's structure and ground state.", "The crystal's relaxation moved far from the starting structure.", "Its volume ends 5% smaller than in the measured structure from which it began. The calculation leaves out thermal and zero-point expansion.", "The magnetic order is undecided, since the lowest states are too close to rank with confidence."]}, "run_times": {"this_property": ["HSE06 single point with band energies (26 atoms, 54 k-points, bands at 2 k-points, spin-polarised): 80 s on 16 vCPUs (Intel Xeon)."]}}